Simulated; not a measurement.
{"property": "capture of carriers at a defect's level", "host": "zinc-blende CdTe", "formula": "CdTe", "space_group": "F-43m", "defect": "Au on a site of Cd", "symbol": "Au_Cd", "level": "(0/-1)", "series": ["Capture at the levels of Au_Cd in zinc-blende CdTe", "Capture at the (0/-1) level of Au_Cd in zinc-blende CdTe, alone and with a neighbouring defect", "Capture at the (0/-1) level of defects on a site of Cd in zinc-blende CdTe", "Capture at the (0/-1) level of Au on a cation's site, in several hosts"], "method": "Every value is calculated by DFT, and not measured, in our plane-wave PAW DFT code. Each is under its method's name: the screened hybrid HSE06; DD-r²SCAN, which is r²SCAN with a share of 1/ε∞ = 0.133 of unscreened exact exchange; the middle-range hybrid HISS; or plain r²SCAN, whose gap is too narrow. The cell has 216 sites, on r²SCAN's lattice, with one mean-value k-point and smooth cutoffs centred on 330 eV (HSE06 and HISS) and 540 eV (DD-r²SCAN and r²SCAN). The defect's runs and the band edges take large frozen cores for Cd and Te. Each charge's start came from a search of many sites, shapes and spins in r²SCAN and HSE06. HSE06 relaxed those starts. To find two states that a downhill path joins, one charge's structure is then given the other charge and relaxed. Each method relaxed both states at those spins, and followed each along the line through the minima, with closed shells kept unpolarised. Lower electronic states were searched for at both minima's structures, and not at the other points. The points take a looser SCF tolerance than the default, which moved a test's energy by under 0.2 meV. Where the carrier leaves its orbital on the defect, the difference of the two curves is extended as a straight line. Levels have Kumagai and Oba's correction (Phys. Rev. B 89, 195205), and count from that method's own band edges. The ions beyond the cell are added, as a second vibration that a point charge displaces, to the relaxation energies, Huang–Rhys factors, light, barriers and cross-sections. Cross-sections follow Alkauskas, Yan and Van de Walle (Phys. Rev. B 90, 075202), on each method's anharmonic curves. All take HSE06's electron–phonon coupling with the bands within 26 meV of the edge, uncorrected for the cell's charge, and a point charge's Sommerfeld factor at HSE06's harmonic mean mass. That analysis is by our own code. There is no spin–orbit coupling, dispersion term, vibrational entropy or narrowing of the gap by vibrations.", "lab_check": {"result": "This kind missed most of the marks that were set before it was compared with measurements. Only its levels passed. The figures are HSE06's, mostly for Si, Ge and GaN, and no gate oxide or silicon nitride was checked.", "levels": "Passed in HSE06 and DD-r²SCAN, and missed in the other two. 55 of 57 were found, and missed by 0.13 eV on average (10% of the gap), and by up to 0.67. DD-r²SCAN's missed by 0.13, HISS's by 0.18 and r²SCAN's by 0.28. Differences within a host missed by 0.14 eV, which is 90% of their mean size, though those over 0.2 eV had the right sign in 93% of pairs. The only three in oxides (Ga₂O₃ and ZnO) were all about 0.4 eV too shallow (34 to 71% of their depth). HSE06's gaps of GaN and AlN are 8% too narrow, and the other hybrids' 5 to 16% too wide. Oxides' gaps may be further off.", "relaxation_energies": "Missed. 20 were too large by 0.17 eV on average (53% of the measured mean), as an offset and not a factor, and the other hybrids' were larger still. In GaN about 0.07 eV of that comes from how the measured ones are defined. Changes within a host were good to 28%, and those over 0.1 eV had the right sign in 96% of pairs. Ten phonon energies were 37% too low, largely as they leave out the ions beyond the cell.", "light": "Missed. All 16 energies were too low, by 0.45 eV on average (17%; DD-r²SCAN's missed by 12% and HISS's by 11%) and by up to 1.3 in ZnO, though changes over 0.2 eV within a host all had the right sign. Ten widths in GaN were within 11% on average, but their order was unreliable.", "cross_sections": "Missed badly. 30 of 44 got a value. The 16 that release under three times their relaxation energy were off by a median factor of 10, and by up to 10⁵. The other 14 were off by a median factor of about 6,000, and by up to 10¹⁰ or more, nearly all too low, as were all 7 at attractive centres.", "barriers": "Missed. The cross-sections' own had a value for only 11, which missed by 0.02 eV on average, or as much as their size. Of the 16 classical barriers on the curves, 8 were under 0.1 eV, and the rest were 0.12 to 2.3 eV. So a high barrier or a small cross-section here doesn't show that the real capture is slow."}, "known_error": "A random sample, of 69 levels of 25 defects, was repeated in HSE06 in a cell about twice as large, at one k-point. In gaps over 2 eV the levels moved by 0.3% of the gap on average, the relaxation energies by 1.5% of their mean and the barriers by 5% of theirs. In narrower gaps those were 1.3%, 7% and 27%, the last mostly in a few cases. Cross-sections typically moved under twofold, but at worst by over 10⁵ (in Ge). By the later, fuller set of those repeats, about one in nine distances between the minima, and one in seven Huang–Rhys factors, moved by 10% or more. Searching 26 crossings in all coordinates changed their barriers by about 20% of their mean, and lowered 5 by over 0.1 eV. In a small cell, VASP's HSE06 repeated 172 sums of the two relaxation energies to 0.3% of their mean in the wider gaps, and to 0.5% in the narrower. In one more it ended in another electronic state, and was 55% higher. A barrier that rests on an extended curve is rough. Searching 47 defects again, with three times the random moves, found a state that was over 0.1 eV lower at 5 of their 154 stable charges (3%), all in oxides.", "definitions": "Q is the mass-weighted distance along the straight line from the higher charge's minimum (x = 0) to the lower's (x = 1). A charge's relaxation energy is its energy at the other's structure above its own minimum. Its phonon energy is from the cell's curvature along Q about that minimum, and its Huang–Rhys factor counts the phonons in its relaxation. A barrier on the curves is the least classical energy at which the two states meet, with the carrier at its band's edge. Tunnelling or a crossing off the line can make a real activation energy far lower, and a repulsive centre's field adds to it. Marcus's is (released − λ)²/4λ, for the mean relaxation energy λ, where the two are within twofold. A capture is inverted if it releases more than the final charge's relaxation energy. Light's energies are vertical ones, between the level and that band's edge. They're given where they lie in the gap and both charges keep the carrier on the defect, and don't show that it glows. A width is at half height, for a Gaussian. It takes one vibration along the line for all those in the cell, and so is narrower than they would give wherever soft and stiff ones both take part. A cross-section is for direct capture by many phonons alone, into one final structure, and is the coefficient over √(3kT/m), with the density-of-states mass. It leaves out capture through excited or hydrogen-like states, other vibrations, Auger capture and light, so a real one can be far larger. The carrier is taken to be in its band, though many oxides trap holes by themselves. A host's atom between the sites, with an empty site beside it, has sometimes just swung aside by about 1 Å, with its bonds whole. A small v is a vacancy.", "band_gap_eV": {"HSE06": 1.51, "DD-r²SCAN": 1.8, "HISS": 1.85, "r²SCAN": 1.17}, "level_above_valence_band_eV": {"HSE06": 0.34, "DD-r²SCAN": 0.47, "HISS": 0.4, "r²SCAN": 0.27}, "distance_between_the_minima_u½Å": {"HSE06": 3.85, "DD-r²SCAN": 3.97, "HISS": 3.92, "r²SCAN": 3.23}, "longest_move_of_an_atom_Å": {"HSE06": 0.09, "DD-r²SCAN": 0.09, "HISS": 0.09, "r²SCAN": 0.07}, "part_of_each_relaxation_energy_from_ions_beyond_the_cell_eV": 0.04, "states": [{"charge": 0, "net_spin_μB": 1, "structure_in_HSE06": "One Au lies on a 4-fold site of Cd, with 4 Te at 2.73 to 2.76 Å.", "relaxation_energy_eV": {"HSE06": 0.12, "DD-r²SCAN": 0.13, "HISS": 0.15, "r²SCAN": 0.09}, "phonon_energy_meV": {"HSE06": 7, "DD-r²SCAN": 7, "HISS": 8, "r²SCAN": 6}, "Huang_Rhys_factor": {"HSE06": 14.0, "DD-r²SCAN": 15.0, "HISS": 16.0, "r²SCAN": 9.7}}, {"charge": -1, "net_spin_μB": 0, "structure_in_HSE06": "One Au lies on a 4-fold site of Cd, with 4 Te at 2.75 to 2.76 Å.", "relaxation_energy_eV": {"HSE06": 0.15, "DD-r²SCAN": 0.15, "HISS": 0.18, "r²SCAN": 0.1}, "phonon_energy_meV": {"HSE06": 8, "DD-r²SCAN": 8, "HISS": 9, "r²SCAN": 7}, "Huang_Rhys_factor": {"HSE06": 16.0, "DD-r²SCAN": 17.0, "HISS": 18.0, "r²SCAN": 11.0}}], "electron_capture": {"reaction": "Au_Cd(0) + e⁻ → Au_Cd(-1)", "centre": "neutral", "energy_released_eV": {"HSE06": 1.18, "DD-r²SCAN": 1.33, "HISS": 1.45, "r²SCAN": 0.91}, "barrier_on_the_curves_eV": {"HSE06": 1.38, "DD-r²SCAN": 1.78, "HISS": 1.9, "r²SCAN": 1.05}, "Marcus's_barrier_eV": {"HSE06": 2.02, "DD-r²SCAN": 2.45, "HISS": "over 2.5", "r²SCAN": 1.69}, "emitted_light_eV": {"HSE06": 1.03, "DD-r²SCAN": 1.17, "HISS": 1.28, "r²SCAN": 0.8}, "its_width_at_0_K_eV": {"HSE06": 0.1, "DD-r²SCAN": 0.1, "HISS": 0.11, "r²SCAN": 0.09}, "absorbed_light_that_frees_the_carrier_eV": {"HSE06": 1.3, "DD-r²SCAN": 1.46, "HISS": 1.6, "r²SCAN": 1.0}, "doubts_on_the_cross_section": "In HSE06 the capture releases over three times its relaxation energy, where one vibration gives far too little, and other routes usually take over.", "direct_multiphonon_cross_section_at_300_K_cm²": {"HSE06": "under 1e-24", "DD-r²SCAN": "under 1e-24", "HISS": "under 1e-24", "r²SCAN": "under 1e-24"}, "in_HSE06": {"coupling_eV_per_u½Å": 0.0008, "coupling_taken_at": "Au_Cd(-1)", "Sommerfeld_factor_at_300_K": 1.0}}, "hole_capture": {"reaction": "Au_Cd(-1) + h⁺ → Au_Cd(0)", "centre": "attractive", "energy_released_eV": {"HSE06": 0.34, "DD-r²SCAN": 0.47, "HISS": 0.4, "r²SCAN": 0.27}, "barrier_rests_on_an_extended_curve_in": "HSE06, DD-r²SCAN, HISS and r²SCAN", "barrier_on_the_curves_eV": {"HSE06": 0.12, "DD-r²SCAN": 0.27, "HISS": 0.13, "r²SCAN": 0.11}, "Marcus's_barrier_eV": {"HSE06": 0.08, "DD-r²SCAN": 0.19, "HISS": 0.08, "r²SCAN": 0.07}, "emitted_light_eV": {"HSE06": 0.22, "DD-r²SCAN": 0.34, "HISS": 0.25, "r²SCAN": 0.18}, "its_width_at_0_K_eV": {"HSE06": 0.08, "DD-r²SCAN": 0.09, "HISS": 0.09, "r²SCAN": 0.08}, "absorbed_light_that_frees_the_carrier_eV": {"HSE06": 0.48, "DD-r²SCAN": 0.63, "HISS": 0.57, "r²SCAN": 0.37}, "direct_multiphonon_cross_section_at_300_K_cm²": {"HSE06": 1.7e-14, "DD-r²SCAN": 1.4e-16, "HISS": 1.1e-14, "r²SCAN": 2.1e-14}, "its_range_among_the_hybrids_in_decades": 2.1, "in_HSE06": {"coupling_eV_per_u½Å": 0.011, "coupling_taken_at": "Au_Cd(0)", "Sommerfeld_factor_at_300_K": 7.1, "coefficient_at_300_K_cm³_per_s": 2.2e-07, "cross_section_cm²": {"150 K": 2.4e-15, "450 K": 3.6e-14}, "its_activation_energy_near_300_K_eV": 0.06}}, "agreement_between_methods": {"the_level_lies": {"in the gap's lower half": "HSE06, DD-r²SCAN, HISS and r²SCAN"}, "the_lower_barrier_on_the_curves_is": {"the hole's": "HSE06, DD-r²SCAN, HISS and r²SCAN"}, "the_electron's_capture_is": {"inverted": "HSE06, DD-r²SCAN, HISS and r²SCAN"}, "the_hole's_capture_is": {"inverted": "HSE06, DD-r²SCAN, HISS and r²SCAN"}, "range_of_λ_among_the_hybrids_as_percent_of_its_mean": 20}, "atoms_in_HSE06": {"orbital_that_takes_the_carrier": "By Löwdin's projections at x = 0.5 and one k-point, which can make like atoms differ, it has 25% on Te4 (mostly p), 14% on Au1 (mostly d), 10% on Te1 (mostly p) and 9% on Te2 (mostly p), and 12% on the half of the atoms that is furthest from the defect.", "bonds_and_near_distances_that_change_most_Å_from_0_to_-1": ["Cd4–Te4 2.868 → 2.802", "Cd5–Te4 2.866 → 2.802", "Cd1–Te1 2.856 → 2.803", "Cd2–Te2 2.854 → 2.803", "Cd6–Te4 2.847 → 2.802", "Cd3–Te1 2.828 → 2.802"], "columns": "atom | place at x = 0, in Å from the defect's middle | move to x = 1, in Å | moments at x = 0 and 1, in μB | Bader charges likewise", "nearest_atoms": ["Au1 | 0.00 0.00 0.00 | -0.05 -0.03 0.03 | 0.18 0.00 | -0.17 -0.20", "Te1 | 1.49 -1.69 -1.55 | 0.05 0.07 -0.01 | 0.10 0.00 | -0.44 -0.47", "Te2 | 1.49 1.55 1.69 | 0.05 0.01 -0.06 | 0.09 0.00 | -0.44 -0.47", "Te3 | -1.64 1.56 -1.57 | 0.00 -0.01 0.01 | 0.03 0.00 | -0.47 -0.47", "Te4 | -1.55 -1.62 1.61 | -0.09 -0.01 0.01 | 0.25 0.00 | -0.37 -0.47", "Cd1 | 3.15 -0.06 -3.20 | 0.04 -0.02 -0.01 | 0.01 0.00 | 0.62 0.62", "Cd2 | 3.15 3.20 0.06 | 0.04 0.01 0.01 | 0.01 0.00 | 0.62 0.62", "Cd3 | 3.20 -3.31 0.02 | -0.01 0.03 -0.03 | 0.00 0.00 | 0.62 0.62", "Cd4 | -3.26 -0.01 3.26 | -0.04 -0.07 0.01 | 0.01 0.00 | 0.62 0.62", "Cd5 | -3.26 -3.27 0.00 | -0.03 -0.01 0.07 | 0.01 0.00 | 0.62 0.62", "Cd6 | -0.01 -3.31 3.31 | -0.08 0.03 -0.03 | 0.01 0.00 | 0.62 0.62"]}, "curves_in_HSE06": {"columns": "x | Q in u½Å | the cell's energy in eV above its own minimum, of Au_Cd(0) | of Au_Cd(-1). Brackets mark a point that the curve leaves out, as one charge's electrons are changing their state there or before it, and a dash one that wasn't obtained.", "points": ["-5.60 | -21.53 | 2.586 | 3.902", "-4.07 | -15.64 | 1.391 | 2.410", "-2.65 | -10.20 | 0.599 | 1.306", "-1.30 | -5.00 | 0.144 | 0.538", "0.00 | 0.00 | 0.000 | 0.105", "0.25 | 0.96 | 0.005 | 0.060", "0.50 | 1.92 | 0.021 | 0.027", "0.75 | 2.88 | 0.046 | 0.007", "1.00 | 3.85 | 0.081 | 0.000", "2.15 | 8.26 | (0.298) | 0.145", "3.32 | 12.77 | – | 0.609", "4.49 | 17.25 | – | 1.409", "5.69 | 21.88 | – | 2.609"]}, "host_crystal": {"primitive_cell_Å": ["3.2787 -3.2787 0.0000", "-3.2787 0.0000 -3.2787", "3.2787 3.2787 0.0000"], "supercell_matrix": [[-3, -6, -3], [-3, 0, 3], [-3, 0, -3]], "nearest_image_Å": 19.7, "means_over_directions_in_r²SCAN": {"optical_permittivity": 7.52, "static_permittivity": 10.7, "mean_longitudinal_optical_phonon_meV": 20}, "masses_of_one_band_and_valley_in_HSE06": {"electron": {"density_of_states": 0.097, "harmonic_mean": 0.097}, "hole": {"density_of_states": 0.79, "harmonic_mean": 0.22}}}, "run_times": ["HSE06 relaxation and search for lower electronic states in our DFT code, 3 runs (216 atoms): 40 to 51 s each on one H100.", "HSE06 in our DFT code: both charges' relaxations, the points of both curves, and the searches for lower electronic states (216 atoms): 496 s on one H100.", "HSE06 relaxation of the perfect supercell, and band edges in the primitive cell, in our DFT code (216 atoms): 21 s on one H100.", "HSE06 electron–phonon couplings with the band edges in our DFT code (216 atoms): 331 s on one H100.", "DD-r²SCAN in our DFT code: both charges' relaxations, the points of both curves, and the searches for lower electronic states (216 atoms): 1,209 s on one H100.", "DD-r²SCAN relaxation of the perfect supercell, and band edges in the primitive cell, in our DFT code (216 atoms): 25 s on one H100.", "HISS in our DFT code: both charges' relaxations, the points of both curves, and the searches for lower electronic states (216 atoms): 599 s on one H100.", "HISS relaxation of the perfect supercell, and band edges in the primitive cell, in our DFT code (216 atoms): 27 s on one H100.", "r²SCAN in our DFT code: both charges' relaxations, the points of both curves, and the searches for lower electronic states (216 atoms): 6,101 s on 32 vCPUs (AMD EPYC 9755).", "r²SCAN relaxation of the perfect supercell, and band edges in the primitive cell, in our DFT code (216 atoms): 107 s on 32 vCPUs (Intel Xeon)."]}